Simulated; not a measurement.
{"formula": "MoTe2", "space_group": "P6_3/mmc", "property": "band gap under pressure", "method": {"name": "r²SCAN+rVV10, from cells of slightly less and more volume with the shape and atoms relaxed, at 0 K", "program": "dft", "known_error": "In our tests of r²SCAN on nine mostly stiff crystals without moments, the gap's dE/d ln V was on average 1.0 eV from the measured one and its dE/dP 7 meV per GPa, though a soft crystal's error per GPa can be many times that."}, "notes": ["Its molecules, chains or layers are only weakly bound to one another, so the modulus, and any slope per GPa, is rough.", "The slopes leave out spin–orbit coupling, which can change them.", "The remaining notes are on the crystal's structure and ground state.", "Without spin–orbit coupling, a narrow gap in r²SCAN+rVV10 of a compound of Sb, Te, Hg or Tl can be too wide as well as too narrow."], "caution": "Some of these results are doubtful; see the notes after them.", "structure": {"cell": {"a": 3.542, "c": 14.18}, "sites": [["Mo", "2c", "1/3", "2/3", 0.25], ["Te", "4f", "1/3", "2/3", 0.6234]], "relaxed_in": "r²SCAN+rVV10", "starting_structure": "a measured one from the Crystallography Open Database"}, "values": {"gap_slope_with_pressure_meV_per_GPa": -93.4, "gap_slope_with_log_volume_eV": 3.13, "least_direct_gap_slope_with_log_volume_eV": -0.67, "hydrostatic_bulk_modulus_GPa": 33.5}, "measured": ["The measured bulk modulus is 39.4 GPa, by x-ray diffraction under pressure, on a powder (Zhao et al., Physical Review B, 2019).", "Crystals usually soften as they warm, so a modulus that is measured at room temperature tends to lie below the true one at 0 K.", "Measured: bulk modulus 39.41 GPa (powder, synchrotron X-ray diffraction in a diamond anvil cell)."], "ground_state": {"method": "r²SCAN+rVV10", "program": "dft", "energy_above_hull_meV_per_atom": 0, "band_gap_eV": 0.87, "band_gap_with_spin_orbit_eV": 0.85, "magnetic_order": "none"}, "notes_on_the_results": {"notes": ["With 2% less and more volume (steps of 0.02 in ln V), and the shape and atoms relaxed, the pressure changes by +0.75 and −0.59 GPa, which is a bulk modulus of 33.5 GPa. Each 1% of volume changes a by 0.16% and c by 0.68%.", "The r²SCAN+rVV10 gap changes by −65 meV when squeezed and by +60 meV when stretched, so dE/d ln V is 3.13 eV and dE/dP is −93.4 meV per GPa.", "The least direct gap changes by +13 meV when squeezed and by −14 meV when stretched, so its dE/d ln V is −0.67 eV and its dE/dP is 19.9 meV per GPa.", "A slope of under 1 eV in the volume is within the method's error, so even its sign is unsure."]}, "run_times": {"this_property": ["r²SCAN+rVV10 relaxation in a fixed cell, 7 runs (6 atoms, 363 k-points): from 8 s (1 step) to 28 s (4 steps) on 4 vCPUs (AMD EPYC), summing to 1.9 min.", "r²SCAN+rVV10 single point with band energies, 3 runs (6 atoms, 243 k-points): from 5 s (bands at 27 k-points) to 6 s (bands at 41 k-points) on 4 vCPUs (AMD EPYC), summing to 16 s.", "Together these used 8.5 vCPU-minutes."]}}